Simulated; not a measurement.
{"formula": "Fe2(SeO3)3", "space_group": "P6_3/m", "property": "Raman spectrum", "method": {"name": "harmonic modes at Γ, from force constants by displacements in r²SCAN+U, and Raman tensors by perturbation theory in PBEsol, with Placzek's formula for a powder's areas at 532 nm and 300 K, off resonance", "program": "The DFT code, with our own scripts for the modes, their symmetries and their areas", "known_error": "In our tests on 11 magnets with a gap, ten of them with a U, half of 62 measured Raman lines were met within 1.2%, and nine in ten within 3.8%."}, "notes": ["Strongest means of largest area. Widths aren't calculated, and a narrow line may stand taller.", "At third order the DFT code takes a magnet only in a GGA without a U, whose gap is usually far too narrow, and the response may then be several times too large. So the lines' areas, the permittivity and any longitudinal frequency are unsettled, and nothing that rests on them counts as a value.", "Only a few kinds of bond are examined in naming a mode's motion, so it may also stretch others.", "Scattering by magnons is left out.", "The remaining notes are on the crystal's structure and ground state.", "In our tests on oxides, the gap in r²SCAN with a U missed measured ones by 0.5 eV on average, and was about as often too wide as too narrow.", "r²SCAN+U can choose the wrong magnetic order, or give one to a crystal that really has none."], "caution": "Some of these results are doubtful; see the notes after them.", "values": {"lines_allowed_by_symmetry": 22, "strongest_line_cm-1": null, "strongest_line_percent_of_area": null, "strongest_line_efficiency_1e-9_per_cm_per_sr": null, "total_efficiency_1e-9_per_cm_per_sr": null, "lines": [{"frequency_cm-1": 98, "symmetry": "E2g", "area_percent_of_strongest": null, "kinetic_energy_and_motion": "Se 46%, Fe 30%, O 23%"}, {"frequency_cm-1": 99, "symmetry": "E1g", "area_percent_of_strongest": null, "kinetic_energy_and_motion": "Se 42%, Fe 30%, O 28%"}, {"frequency_cm-1": 121, "symmetry": "E1g", "area_percent_of_strongest": null, "kinetic_energy_and_motion": "O 66%, Fe 18%, Se 16%"}, {"frequency_cm-1": 129, "symmetry": "Ag", "area_percent_of_strongest": null, "kinetic_energy_and_motion": "Se 69%, O 27%; shifts SeO₃ groups"}, {"frequency_cm-1": 149, "symmetry": "Ag", "area_percent_of_strongest": null, "kinetic_energy_and_motion": "Se 53%, O 36%; shifts SeO₃ groups"}, {"frequency_cm-1": 151, "symmetry": "E2g", "area_percent_of_strongest": null, "kinetic_energy_and_motion": "Se 65%, O 32%; shifts SeO₃ groups"}, {"frequency_cm-1": 199, "symmetry": "E1g", "area_percent_of_strongest": null, "kinetic_energy_and_motion": "O 88%; turns SeO₃ groups"}, {"frequency_cm-1": 218, "symmetry": "E2g", "area_percent_of_strongest": null, "kinetic_energy_and_motion": "O 68%, Se 23%"}, {"frequency_cm-1": 222, "symmetry": "Ag", "area_percent_of_strongest": null, "kinetic_energy_and_motion": "O 66%, Fe 30%"}, {"frequency_cm-1": 320, "symmetry": "Ag", "area_percent_of_strongest": null, "kinetic_energy_and_motion": "Fe 44%, Se 28%, O 28%"}, {"frequency_cm-1": 324, "symmetry": "E2g", "area_percent_of_strongest": null, "kinetic_energy_and_motion": "O 74%, Se 17%; bends SeO₃ groups"}, {"frequency_cm-1": 334, "symmetry": "E1g", "area_percent_of_strongest": null, "kinetic_energy_and_motion": "Fe 44%, O 38%, Se 17%; stretches Fe–O"}, {"frequency_cm-1": 364, "symmetry": "E2g", "area_percent_of_strongest": null, "kinetic_energy_and_motion": "O 53%, Fe 38%"}, {"frequency_cm-1": 372, "symmetry": "Ag", "area_percent_of_strongest": null, "kinetic_energy_and_motion": "O 82%; bends SeO₃ groups"}, {"frequency_cm-1": 429, "symmetry": "E1g", "area_percent_of_strongest": null, "kinetic_energy_and_motion": "O 95%; bends SeO₃ groups"}, {"frequency_cm-1": 433, "symmetry": "E2g", "area_percent_of_strongest": null, "kinetic_energy_and_motion": "O 77%; bends SeO₃ groups"}, {"frequency_cm-1": 463, "symmetry": "Ag", "area_percent_of_strongest": null, "kinetic_energy_and_motion": "O 83%; bends SeO₃ groups"}, {"frequency_cm-1": 631, "symmetry": "E2g", "area_percent_of_strongest": null, "kinetic_energy_and_motion": "O 81%, Se 18%; stretches Se–O antisymmetrically"}, {"frequency_cm-1": 681, "symmetry": "Ag", "area_percent_of_strongest": null, "kinetic_energy_and_motion": "O 87%; stretches Se–O antisymmetrically"}, {"frequency_cm-1": 726, "symmetry": "E1g", "area_percent_of_strongest": null, "kinetic_energy_and_motion": "O 85%; stretches Se–O antisymmetrically"}, {"frequency_cm-1": 861, "symmetry": "E2g", "area_percent_of_strongest": null, "kinetic_energy_and_motion": "O 91%; stretches Se–O symmetrically"}, {"frequency_cm-1": 881, "symmetry": "Ag", "area_percent_of_strongest": null, "kinetic_energy_and_motion": "O 92%; stretches Se–O symmetrically"}], "optical_modes_by_where_symmetry_allows_them": {"Raman": "8Ag + 6E1g + 8E2g", "infrared": "5Au + 7E1u", "neither Raman nor infrared": "6Bg + 8Bu + 6E2u"}, "mean_electronic_permittivity_in_PBEsol": null}, "structure": {"cell": {"a": 7.942, "c": 7.371}, "sites": [["Fe", "4f", "1/3", "2/3", 0.0467], ["Se", "6h", 0.3056, 0.0331, 0.25], ["O", "6h", 0.1203, 0.5221, 0.25], ["O", "12i", 0.1781, 0.7599, 0.5706]], "relaxed_in": "r²SCAN+U (U = 2.5 eV on Fe)", "starting_structure": "a measured one from the Crystallography Open Database"}, "ground_state": {"method": "r²SCAN+U", "program": "dft", "energy_above_hull_meV_per_atom": 0, "magnetic_order": "antiferromagnetic"}, "notes_on_the_results": {"notes": ["By the unsettled areas, the line of largest area, at 199 cm⁻¹ and of symmetry E1g, has an efficiency of 5310 × 10⁻⁹ per cm and steradian, and 22% of the area of all the lines. Together, they have 24419 × 10⁻⁹ per cm and steradian.", "For the three strongest lines by the unsettled areas, the sites with at least 15% of the kinetic energy are: O2 (66%) and O1 (21%) in the E1g line at 199 cm⁻¹; O2 (84%) in the E1g line at 726 cm⁻¹; O1 (72%) in the Ag line at 681 cm⁻¹. An element's sites are numbered in the structure's order.", "With a least direct gap of only 1.05 eV in PBEsol, the Raman strengths are rough, and in our test a gap of 1.2 eV gave ZnO the wrong strongest line. They grow fast as a gap narrows, so any error in the gap shows in them, and a laser of 2.33 eV that is near the real gap, or above it, gives other strengths, by resonance.", "A separate calculation of its harmonic spectrum, by frozen waves, found no imaginary mode at its own wavevectors."]}, "run_times": {"this_property": ["r²SCAN+U finite-difference Γ-point phonons with their ground state (28 atoms, 4×4×4 k-mesh, spin-polarised): 24 min on 16 vCPUs (AMD EPYC).", "PBEsol single point, 2 runs (28 atoms, 3×3×3 k-mesh, spin-polarised): 17 to 21 s each on 4 vCPUs (AMD EPYC).", "PBEsol single point (28 atoms, 5×5×5 k-mesh, spin-polarised): 18 s on 16 vCPUs (AMD EPYC).", "PBEsol DFPT Raman tensors and χ⁽²⁾ with their ground state (28 atoms, 3×3×3 k-mesh, 4×4×4 k-mesh for the field's response in a reduced basis, spin-polarised): 65 min on 16 vCPUs (AMD EPYC).", "PBEsol single point with band energies, 2 runs (28 atoms, 5×5×5 k-mesh, spin-polarised): 28 s (bands at 67 k-points) and 37 s (bands at 58 k-points) on 16 vCPUs (AMD EPYC).", "Together these used 24 vCPU-hours."]}}